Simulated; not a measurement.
{"formula": "La4Pd12Au", "space_group": "Im-3m", "property": "Mössbauer parameters", "of": {"nucleus": "197Au"}, "method": {"name": "r²SCAN", "program": "dft", "known_error": "In our tests on ten salts, and no alloy, its splittings missed the measured ones by 0.4 mm/s on average, and by as much where they were small."}, "notes": ["The parameters are for atoms at rest. They are calculated with harder PAW data than usual. Velocities are for the γ ray of 77.3 keV.", "The line was fitted to shifts from −1.47 to +2.45 mm/s, so one outside that range may be further off.", "The values leave out spin–orbit coupling."], "values": {"sites": {"Au": {"isomer_shift_mm_per_s": null, "quadrupole_splitting_mm_per_s": 0}}}, "structure": {"cell": {"a": 8.662}, "sites": [["La", "8c", 0.25, 0.25, 0.25], ["Pd", "12d", 0.25, 0, 0.5], ["Pd", "12e", 0.3048, 0, 0], ["Au", "2a", 0, 0, 0]], "relaxed_in": "r²SCAN", "starting_structure": "a calculated one from the Alexandria database"}, "ground_state": {"method": "r²SCAN", "program": "dft", "energy_above_hull_meV_per_atom": 0, "magnetic_order": "none"}, "notes_on_the_results": {"notes": ["At Au the isomer shift comes out as +3.53 mm/s.", "By Löwdin's projections, Au's d orbitals hold 9.65 electrons. These counts move charge from anions to cations, so they compare only between sites with like neighbours, and to about 0.03 electron.", "The isomer shift is against a source in Pt, from the density at the nucleus by a straight line that is fitted to the measured shifts of 12 sites. It misses those by nearly a fifth of their range, so the shift isn't given as a value."]}, "run_times": {"this_property": ["r²SCAN single point with electric field gradients (17 atoms, 9×9×9 k-mesh, 800 eV cutoff): 41 s on 16 vCPUs (AMD EPYC).", "r²SCAN single point with electric field gradients (17 atoms, 7×7×7 k-mesh, 800 eV cutoff): 74 s on 4 vCPUs (AMD EPYC).", "r²SCAN single point (17 atoms, 7×7×7 k-mesh): 30 s on 4 vCPUs (AMD EPYC).", "Together these used 18 vCPU-minutes."]}}